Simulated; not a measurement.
{"formula": "Ca3Al3NbSi2O14", "space_group": "P321", "property": "point defect", "of": {"defect": "Nb vacancy"}, "method": {"name": "r²SCAN supercell at one k-point, searched from several starting structures in PBEsol, relaxed in VASP, given its energies by single points in our DFT code, corrected for its size, and set against HSE06's band edges", "program": "VASP 6.6.1 for the supercells' structures, with our DFT code for their energies, our DFT code for the band edges and the permittivity, and pydefect 0.10.1 for the correction", "known_error": "This sort of defect wasn't checked systematically, but donors' levels deeper than 0.1 eV were 0.4 eV from measured ones on average, and anion vacancies' 0.6 eV, and localised holes were up to 0.8 eV too deep; formation energies were 0.5 eV off for Schottky and Frenkel pairs, nearly all in halides, and a like calculation of neutral oxygen vacancies was 0.8 eV off. All those tests but the oxygen vacancies' had VASP's energies for the supercells, and not our DFT code's. The cells weren't relaxed again in our DFT code, which would usually change the energies only slightly."}, "notes": ["Charges from +3 to −5 were calculated, in a supercell of 69 atoms whose images lie 9.4 Å apart. There, at one mean-value k-point, away from Γ, VASP relaxed 62 defect structures with PBEsol, and then, with r²SCAN, the best at each charge that the defect held. A relaxation stops, often at its first step in the second functional, once it is predicted to gain under 4 meV more in the first or 8 meV in the second, and that gain is counted. One that runs out of steps may have up to 50 meV left. The size correction (after Kumagai and Oba) uses a static permittivity of 14.0 to 17.0 by axis.", "The remaining notes are on the crystal's structure and ground state.", "In a wide-gap oxide of Ti, V, Nb, Ta, Mo or W, the gap in r²SCAN is typically 0 to 15% below the measured edge of absorption, by our tests."], "caution": "Some of these results are doubtful; see the notes after them.", "structure": {"cell": {"a": 8.011, "c": 4.911}, "sites": [["Ca", "3e", 0.4232, 0, 0], ["Al", "3f", 0.7435, 0, 0.5], ["Nb", "1a", 0, 0, 0], ["Si", "2d", "1/3", "2/3", 0.4558], ["O", "2d", "1/3", "2/3", 0.7812], ["O", "6g", 0.0905, 0.2269, 0.7579], ["O", "6g", 0.155, 0.6835, 0.3197]], "relaxed_in": "r²SCAN", "starting_structure": "a calculated one from the Materials Cloud three-dimensional crystals database, as copied in the data set Massive Atomic Diversity"}, "values": {"host_band_gap_eV": 5.59, "stable_charges": [3, 2, 0, -1, -4, -5], "transition_levels": [{"charges": "+3/+2", "above_valence_band_eV": 0.66, "below_conduction_band_eV": 4.94}, {"charges": "+2/0", "above_valence_band_eV": 1.35, "below_conduction_band_eV": 4.24}, {"charges": "0/-1", "above_valence_band_eV": 1.89, "below_conduction_band_eV": 3.7}, {"charges": "-1/-4", "above_valence_band_eV": null, "below_conduction_band_eV": null}, {"charges": "-4/-5", "above_valence_band_eV": 3.8, "below_conduction_band_eV": 1.8, "kind": "hole localised at the defect"}], "formation_energy_with_fermi_level_at_valence_band_top_eV": {"+3": 3.86, "+2": 4.52, "+1": 6.17, "0": 7.23, "-1": 9.12, "-2": 11.83, "-3": 14.65, "-4": 16.82, "-5": 20.62}, "formation_energy_with_fermi_level_in_mid_gap_eV": 5.64, "growth_for_these_energies": {"favours_the_defect": "most", "chemical_potentials_from_elements_at_0_K_eV": {"Nb": -7.86}, "in_equilibrium_with": ["the phases into which the crystal would decompose, in its place", "O₂ gas at 1000 K and 1 bar", "solid Al₂O₃ from the Materials Project", "solid Ca₂Nb₂O₇ from the Materials Project", "solid Ca₂AlNbO₆ from Alexandria"]}, "opposite_growth": {"chemical_potentials_from_elements_at_0_K_eV": {"Nb": -0.96}, "in_equilibrium_with": ["the phases into which the crystal would decompose, in its place", "solid Al₂O₃ from the Materials Project", "solid Ca₂Nb₂O₇ from the Materials Project", "solid Ca₂AlNbO₆ from Alexandria", "solid CaNb₂O₄ from the Materials Project"], "adds_to_formation_energy_eV": 6.89}, "unpaired_electrons": {"+3": 0, "+2": 1, "0": 1, "-1": 0, "-4": 1, "-5": null}}, "ground_state": {"method": "r²SCAN", "program": "our DFT code", "energy_above_hull_meV_per_atom": 17, "magnetic_order": "none"}, "notes_on_the_results": {"notes": ["Aligned by the mean electrostatic potential, HSE06's valence-band top lies 0.77 eV below r²SCAN's, and its conduction-band bottom 0.39 eV above r²SCAN's, whose gap is 4.43 eV with the supercell's settings. Unless it is said below, a deep level stays put while those edges move, so its depth changes by that edge's shift.", "The formation energies and levels are from single points in our DFT code with r²SCAN, at the same k-point, on the structures that VASP relaxed: the perfect cell's and the defect's at charges of +3, +2, +1, 0, −1, −2, −3, −4 and −5, and also as the trapped hole distorts it. The elements' energies are our DFT code's too, as the chemical potentials are. The structures, the spins, the orbitals that decide which states count and the relaxation that follows a capture are VASP's. So are r²SCAN's own gap and band edges above, and the energy by which the perfect crystal traps a carrier, which therefore compares only roughly with the energies here.", "The level (+2/0) takes more than one electron at once (negative U), and there the charge +1 lies 0.30 eV higher. The level (−1/−4) isn't settled, since if the localised hole comes out too deep, it comes out too near the valence band. The crossing (−1/−5) doesn't depend on that, and lies 2.87 eV above the valence-band top. At the level (−4/−5) the hole is localised on a single O (one with 2 Al and 1 Ca neighbours). Its energy is taken from the orbital that it empties, in the distorted cell with that orbital filled, since r²SCAN would spread it out, and moves with the valence-band top from r²SCAN to HSE06.", "At a charge of −5, its 6 nearest O (at first 1.98 Å away) move about 0.25 Å outwards. At a charge of −1, one O atom nearby moves 1.7 Å, into the empty site, and then has 2 O at 1.47 Å. At a charge of 0, with one unpaired electron and 90% of the atoms' spin on two O, one O atom nearby moves 1.7 Å, into the empty site, and then has 2 O at 1.45 Å. At a charge of +2, with one unpaired electron and 86% of the atoms' spin on three O, one O atom nearby moves 2.5 Å, into the empty site, and then has 2 O at 1.37 to 1.44 Å, and 5 atoms have between them formed 3 O–O bonds of 1.37 to 1.50 Å. At a charge of +3, one O atom nearby moves 2.6 Å, into the empty site, and then has 3 O at 1.45 Å, and 6 atoms have between them formed 4 O–O bonds of 1.44 to 1.50 Å. At a charge of −4 the defect has the localised hole. 78% of its orbital is on one O, with 8% on another O nearby. The first O's 2 bonds to Al, of 1.77 to 1.90 Å, lengthen by between 0.05 and 0.21 Å, and its bond to Ca, of 2.31 Å, lengthens by 0.21 Å.", "These energies put the crystal 17 meV per atom above its competing phases of other formulas, which is within the functional's error, so it is taken as level with them, which narrows the chemical potentials' range or fixes them.", "At a charge of −1 the defect can capture an electron from the conduction-band bottom, which frees 2.88 eV. Its luminescence isn't settled, since with the atoms held the charge of −2 didn't stay on the defect, so these numbers are only for information. The atoms then move, by 7.3 amu^½ Å in mass-weighted distance, and give 3.09 eV to phonons, which is more than that, so it gives off no light. Of that relaxation, 0.17 eV is the correction for the cell's size, mostly for the ions' polarisation beyond it. The motion and its forces are only those within the cell. By the forces that set off that motion, the phonons' mean energy is 26 meV, and so the Huang–Rhys factor is 118. The two states' parabolas cross 0.00 eV up, which is the classical barrier to capture without light. Any error in HSE06's gap passes into these energies. This capture is at the level (−1/−2), 2.71 eV above the valence-band top and 2.88 eV below the conduction-band bottom. That isn't among the levels above, since the state at a charge of −2 misses being stable by 0.14 eV where it comes nearest. In that state, with one unpaired electron and 93% of the atoms' spin on two O, one O atom nearby moves 1.5 Å, and then has 1 O at 1.35 Å, while one other O atom moves 0.7 Å.", "At a charge of −3 or above, the vacancy's holes can bond the anions around it in many ways. So further starting structures brought those anions together, or moved one towards the empty site. The most promising new structures, if any, were also relaxed in r²SCAN, and count where it finds them clearly lower. A still lower one isn't ruled out. At a charge of −5 the correction for the cell's size is 4.3 eV. It takes the charge as a point, and hasn't been tested here at so high a charge, so what rests on that state is less sure than usual.", "By this method a hole also traps itself in the perfect crystal, by 1.19 eV, so no more than the rest of its depth binds it to the defect.", "These numbers aren't settled, and are only for information. Counted from the valence-band top, the runs put the level (−1/−4) at 2.57 eV.", "O₂ is taken as no richer than at 1000 K and 1 bar, and all else is at 0 K. With the Fermi level near enough to the conduction-band bottom its energy is below zero, so it would form until it had pushed the Fermi level back.", "The size correction reaches 4.3 eV, so the energy at a charge of −3 and −5 is less sure. The level (+3/+2) lies inside r²SCAN's own valence band, and would leave the gap if it moved with that edge to HSE06's. By this method, the last hole at a charge of +3 and +2 is bound hardly more deeply, if at all, than one that traps itself in the perfect crystal, which gains 1.19 eV with its self-interaction avoided. So it may belong or pass to the host, and those charges may not be stable. At a charge of +3 it has in effect become O on Nb's site beside a vacancy of O. No barrier to that change was calculated, so a plain vacancy may persist, with other levels. Only the nearest neighbours are listed, so longer bonds may be left out. In such a compound of Nb, HSE06's gap may be too wide as well as too narrow, and the levels' depths err with it. The edges' error also passes into the formation energies of charged states, and of those with a shallow or localised carrier.", "Separate calculations, on this crystal or similar ones, suggest that, at a charge of −5, the vacancy may have a lower structure than this search found, in which an atom of another element has left its own site for the empty one. So the values that this is estimated to change most aren't given, and others may be off by some tenths of an eV. The other values and notes are for the structures that were found, which may persist behind a barrier that wasn't calculated."]}, "run_times": {"this_property": ["Our DFT code, r²SCAN single point (23 atoms, 36 k-points): 12 s on 4 vCPUs (AMD EPYC).", "Our DFT code, HSE06 single point with band energies (23 atoms, 36 k-points, bands at 5 k-points): 79 s on 16 vCPUs (AMD EPYC).", "Our DFT code, r²SCAN single point with band energies (23 atoms, 72 k-points, bands at 4 k-points): 16 s on 4 vCPUs (AMD EPYC).", "Our DFT code, r²SCAN DFPT Γ-point phonons, permittivity and Born charges with their ground state (23 atoms, 36 k-points, further k-points of its own for the field's response): 42 s on 16 vCPUs (AMD EPYC).", "pydefect, finite-size charge corrections, 84 runs: 2 to 4 s each on 4 vCPUs, summing to 3.1 min.", "Our DFT code, r²SCAN single point, 11 runs (1 k-point): from 10 s (69 atoms) to 1.8 min (68 atoms, spin-polarised, charged cell) on 4 vCPUs (Intel Xeon), summing to 9.4 min.", "Our DFT code, r²SCAN single point with band energies (23 atoms, 72 k-points, bands at 13 k-points): 46 s on 4 vCPUs (Intel Xeon).", "Its runs, timed or not, include those on the perfect crystal, and any on an element, but not those behind its hull of competing phases."]}}